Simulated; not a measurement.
{"formula": "MgNi2Al9", "space_group": "I4_1/amd", "property": "optical response and colour of a metal", "method": {"name": "r²SCAN", "program": "dft", "known_error": "In our tests on 21 metals, its reflectance near 633 nm missed the measured one by 4 percentage points in the median, but by 19 to 28 in copper, TiN and AuAl₂, and in an earlier test by 38 in VN."}, "notes": ["The spectrum is that of independent particles, without local fields or spin–orbit coupling. The free electrons' damping isn't calculated, but taken as 0.1 eV. The transitions between bands are smeared by 0.1 eV, and their lifetimes, which would smooth peaks and dips, are left out.", "A reflectance is a flat surface's at normal incidence, and the colour is that of its mirror reflection in daylight. They and ε are means over polarisations. The film is free-standing and has that mean ε, and the sunlight is AM1.5G. The sphere is far smaller than the wavelength, and a value for a range is a mean over photon energy. The dip is the lowest clear local minimum from 390 to 750 nm, and its place is only rough.", "The lowest plasmon is taken as the first energy at which ε₁ rises through zero with an ε₂ under 2, or under 5 if that zero is sharp. The strongest peak of energy loss can lie far higher. Over 8 eV ε₁ often grazes zero, so the plasmon can be many eV wide, and another zero could have counted. Its energy hasn't been tested against measurement."], "values": {"unscreened_plasma_energy_of_free_electrons_eV": 3.8, "least_unscreened_plasma_energy_over_polarisations_eV": 3.63, "polarisation_of_plasmon_and_onset": "none, as they are those of the mean ε", "lowest_plasmon_eV": 16.15, "interband_onset_eV": null, "reflectance_percent": {"450 nm": 68, "550 nm": 73, "633 nm": 73, "650 nm": 72}, "permittivity_at_633_nm": {"ε1": -19, "ε2": 35}, "dip_in_reflectance": {"wavelength_nm": 390, "reflectance_percent": 64}, "interband_ε2": {"0.5 eV": 145, "0.75 eV": 117, "1 eV": 83, "1.25 eV": 62, "1.5 eV": 52, "2 eV": 34, "3 eV": 16, "5 eV": 5.3}, "plasmonic_quality_−ε1/ε2_at_633_nm": 0.54, "colour_CIELAB": {"L*": 88, "a*": -1, "b*": 3, "C*": 3}, "sunlight_absorbed_by_an_opaque_piece_percent": 27, "daylight_through_a_10_nm_film_percent": 13, "width_of_hyperbolic_range_eV": 0.0, "absorption_of_a_small_sphere_in_water_um2_per_um3": {"400 to 700 nm": 9.9, "700 to 1350 nm": 2.3}, "mean_interband_ε2_from_800_to_2500_nm": 88}, "structure": {"origin_choice": 2, "cell": {"a": 10.677, "c": 6.573}, "sites": [["Mg", "4a", 0, 0.75, 0.125], ["Ni", "8d", 0, 0, 0.5], ["Al", "4b", 0, 0.25, 0.375], ["Al", "32i", 0.1217, 0.0583, 0.1812]], "relaxed_in": "r²SCAN", "starting_structure": "a calculated one from the Alexandria database"}, "ground_state": {"method": "r²SCAN", "program": "dft", "energy_above_hull_meV_per_atom": 81, "magnetic_order": "none"}, "notes_on_the_results": {"notes": ["The free electrons' plasma energy is 3.80 eV (3.9 across c and 3.6 along c). The mean ε₁ first rises through zero at 0.37 eV, but with an ε₂ of 179 that is too damped to count as a plasmon. The lowest zero that is sharp, or has little loss, is the plasmon at 16.15 eV.", "The mean ε₂ of the transitions between bands is already over 1 at 0.3 eV, the lowest energy that is looked at, so no onset is given. A clear window, in which it stays under 1 just above the plasmon, is looked for only where the plasmon lies under 5 eV.", "At 633 nm, depending on the polarisation, it reflects 74% across c and 70% along c, a contrast of 3 points by the unrounded values.", "The absorption of a small sphere of it in water has no strong, clear peak between 0.5 and 5 eV, but rises to 57 μm² per μm³ by 5 eV. The sphere's plasmon needs ε₁ near −3.5 and a small ε₂.", "From 0.3 eV, the lowest energy that is looked at, to 0.70 eV, ε₁ is negative for one polarisation and positive for another. But to count as hyperbolic it has to be larger in size than ε₂ in both, and no such range is 0.05 eV wide. Within that stretch it comes nearest at 0.32 eV, where ε is −39 + 217i across c and 27 + 155i along c.", "The remaining notes are on the crystal's structure and ground state.", "Another structure of this formula, one built by analogy in space group P6/mmm, lies 42 meV per atom below the crystal."]}, "run_times": {"this_property": ["r²SCAN single point with independent-particle optics (24 atoms, 160 k-points, 80-point k-mesh for the optics, 208 bands, k·p interpolation between the k-points): 4.1 min on 4 vCPUs (Intel Xeon)."]}}